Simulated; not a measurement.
{"formula": "TaNiZn", "space_group": "Pmma", "property": "Bader charges", "method": {"name": "r²SCAN, with Bader's analysis of the density", "program": "our DFT code", "known_error": "In our tests on over 100 crystals, our DFT code's and VASP's mean charges of an element differed by 0.01 e in the median, and by about 0.3 e at most, in perchlorates, where our DFT code's match a calculation with all the electrons."}, "notes": ["A Bader charge is not an oxidation state: in a salt it's usually smaller, and in an alloy it also counts how the atoms share the space.", "Our own script averages the atoms' charges, and gives any maximum of the density on a bond between two like atoms of a non-metal or metalloid to those atoms.", "Electrons between the atoms, as in an electride, count as an atom's unless the density has a maximum there.", "The values leave out spin–orbit coupling."], "values": {"mean_charges_e": {"Ta": 0.97, "Ni": -0.7, "Zn": -0.27}, "mean_basin_volumes_Å3": {"Ta": 14.6, "Ni": 12.9, "Zn": 14.2}}, "structure": {"cell": {"a": 4.208, "b": 2.705, "c": 7.314}, "sites": [["Ta", "2e", 0.25, 0, 0.2158], ["Ni", "2f", 0.25, 0.5, 0.9095], ["Zn", "2f", 0.25, 0.5, 0.5801]], "relaxed_in": "r²SCAN", "starting_structure": "a calculated one from the Alexandria database"}, "ground_state": {"method": "r²SCAN", "program": "our DFT code", "energy_above_hull_meV_per_atom": 70, "magnetic_order": "none"}, "run_times": {"this_property": ["Our DFT code, r²SCAN single point with Bader charges (6 atoms, 1,040 k-points): 35 s on 4 vCPUs (Intel Xeon)."]}}